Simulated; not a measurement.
{"property": "core-level binding energies and their shifts (XPS)", "surface": "Mo(110), with half a layer of O in threefold hollows (2×1)", "species": "RuCpEt(CO)2 (dicarbonyl(cyclopentadienyl)(ethyl)ruthenium), adsorbed whole. 1 of its C is bonded to 2 Mo of the surface; 1 of its O is bonded to 2 Mo of the surface; 1 of its C is bonded to 3 Mo of the surface; 1 of its O is bonded to 1 Mo of the surface.", "structure_from": "r²SCAN+rVV10 in our DFT code relaxed it, after a search with a learned potential. It's the lowest structure found in which the adsorbate stays whole, and its reactions, which may lead lower, weren't searched for. In that functional it lies at -1.51 eV from the clean slab and the free adsorbate.", "series": ["Core levels after adsorption of compounds of Ru on Mo(110), with half a layer of O in threefold hollows (2×1), changing the ligands", "Core levels after adsorption of RuCpEt(CO)2 on metals with adsorbed O, changing the metal, with its usual cover of O", "Core levels after adsorption of RuCpEt(CO)2 on the metals, nitrides and oxides that meet in selective deposition, changing the surface"], "slab": "The slab was cut from the bulk crystal, with 4 atomic layers. The lowest 2 are held at the bulk's places. Here its cell has 64 Mo, 10 O, Ru, 9 C and 10 H in all, on 1.12 nm², which makes 0.89 of the added species per nm². The pattern of O is borrowed from W(110).", "definition": "A binding energy is the energy that takes one electron out of that atom's core shell, with the other electrons relaxed and the nuclei held, as in the main line of an X-ray photoelectron spectrum (XPS). It counts from the Fermi level. For a shift from a gas, the clean face's work function is added. A shift is this line less the other, so that a positive one is a higher binding energy. Its initial-state part is the change in the depth of the shell's Kohn–Sham level without a hole, and its final-state part is the rest, which is negative where the hole is better screened. Satellites, multiplets and vibrations are left out.", "method": "Plane-wave PAW DFT in VASP 6.6.1, in r²SCAN, RPBE and PBEsol, all on that one structure, with a cutoff of 450 eV, real-space projectors, Gaussian smearing of 0.15 eV, a Γ-centred 3×3 mesh, and the Coulomb kernel cut off across the vacuum. The PAW files are Mo_sv, O, Ru, C and H. Each energy is the difference of two self-consistent total energies, with and without the hole (ΔSCF). The hole is spherical and has no spin, and the rest of the core is frozen. The runs have no spin. The electron goes to the Fermi level. Our own classical correction, for a charge and its mirror image with the calculated dipole, takes out the repulsion of the hole's periodic images. Charges are Bader's, from critic2, and count the hole's own. They're only a rough guide to a shift, since a hole makes its atom's basin swell, and the border between two atoms of one element moves easily. So a species' gain of Bader electrons overstates what the hole draws from the slab, most of all where its atom is bonded to the surface. A bond here is a distance within about 0.4 Å of the sum of two covalent radii.", "scale": "The calculation gives only differences, so each functional is made to match one measured line of each element, which no shift depends on: Ru 3d5/2 at 280 eV from the Fermi level in ruthenium (as given by the X-Ray Data Booklet); O 1s at 539.9 eV in H2O gas (as given by Ozaki et al., 2016); C 1s at 290.84 eV in CH4 gas (as given by Wang and Chong, 2025); Mo 3d5/2 at 227.9 eV from the Fermi level in molybdenum (as given by the X-Ray Data Booklet).", "known_errors": "Our lab check was on faces of metals, clean and with atoms or small molecules. r²SCAN missed 19 measured shifts of the substrate's own top atoms by 0.07 eV on average, or 20% of their mean size (RPBE by 0.06 eV and PBEsol by 0.06 eV), and by 0.1 at most, and had the right sign in 15 of the 15 of 0.2 eV or more. It missed 34 binding energies by 0.20 eV on average, or 0.05% (RPBE by 0.26 eV and PBEsol by 0.27 eV), and by 0.7 at most. In a change of those from one species or surface to another it missed by 0.29 eV, or 23% of the changes' mean size. That met our own marks. It had no case like this one, with such a species on this sort of substrate, so these values' errors may be larger. A transition metal's own line in a compound is less sure: r²SCAN missed 6 measured shifts of Ti, Cr, Fe and Co between gases by 0.45 eV on average, or 18% (HSE06 by 0.30 eV). The scale of Ru is set in a metallic crystal, and carries over to other materials less well. On such scales r²SCAN's binding energies of gases were off from measurements by -0.1 to +0.1 eV for Sn, -1.2 to -0.3 eV for Ti, -1.1 to -0.3 eV for Cr, +0.3 to +0.4 eV for Fe and +0.2 to +0.9 eV for Co (at most 0.3%), and no other element was tested. A distance between such a line and another element's has that error too, and shifts between like compounds should be surer. On the molecules by which we chose the PAW files, r²SCAN's shifts differed on average from those of all-electron PySCF, whose whole core relaxes, by 0.34 eV for Ru (5%; 3 molecules; 0.07 eV in the final-state part alone), 0.03 eV for O (2%; 8 molecules; 0.05 eV in the final-state part alone), 0.05 eV for C (1%; 10 molecules; 0.03 eV in the final-state part alone) and 0.17 eV for Mo (3%; 4 molecules; 0.04 eV in the final-state part alone). In tests on Al, Cu or Ru, a line moved by 0.02 eV on average and 0.07 at most with the holes twice as far apart, at the same coverage (6 holes, in PBEsol); by 0.01 eV on average and 0.02 at most with a finer k-mesh (6 holes, in PBEsol); by 0.04 eV on average and 0.14 at most with a cutoff of 600 eV and exact projectors (6 holes, in r²SCAN). At the top of a tall species the holes' distance moved one by 0.11 eV. No thicker slab of a metal was tested. No shift of a surface species from a free molecule was checked against measurements, and such a one also has the error of the face's vacuum level. The lines are for this coverage, and include the field of the species in the other cells. In three PBEsol tests outside metals, a quarter of the coverage moved a line by 0.14 to 0.37 eV, or 14 to 27% of the species' change to the vacuum level. A line also depends on its structure: bonds 0.02 Å shorter moved one molecule's Hf 4f by 0.22 eV.", "substrate": {"about": "Its own lines are of a hole in a supercell of 64 atoms of the bulk crystal, at the slab's calculated lattice. The scales' crystals have lattices of their own, so even a pure metal's line can differ a little from the one that sets its scale.", "binding_energy_eV": {"Mo 3d5/2": {"r²SCAN": 227.9, "RPBE": 227.9, "PBEsol": 227.9}}, "clean_face's_work_function_eV": {"r²SCAN": 5.09, "RPBE": 4.9, "PBEsol": 5.16}, "work_function_with_the_species_in_r²SCAN_eV": 4.13}, "lines": [{"line": "Ru 3d5/2", "atom": "Ru1", "which_is": "Ru in RuCpEt(CO)2, bonded to 8 C", "atoms_like_it_with_itself": 1, "bond_lengths_ang": {"C": "1.89 to 2.34"}, "height_over_the_clean_face's_outermost_heavy_atom_ang": 1.8, "binding_energy_eV": {"r²SCAN": 280.61, "RPBE": 280.55, "PBEsol": 280.5}, "shifts": [{"from": "free RuCpEt(CO)2's Ru bonded to 8 C", "eV": {"r²SCAN": -1.57, "RPBE": -1.62, "PBEsol": -1.43}, "initial-state_part_in_r²SCAN_eV": 1.27, "final-state_part_in_r²SCAN_eV": -2.84}], "in_r²SCAN": {"bader_charge_without_and_with_the_hole_e": [0.75, 0.35], "species'_gain_of_bader_electrons_with_the_hole": 0.93, "correction_for_the_hole's_images_already_included_eV": 0.0}}, {"line": "O 1s", "atom": "O2", "which_is": "O in RuCpEt(CO)2, bonded to C, and to 2 Mo of the surface", "atoms_like_it_with_itself": 1, "bond_lengths_ang": {"C": [1.29], "surface Mo": [2.18, 2.33]}, "height_over_the_clean_face's_outermost_heavy_atom_ang": 0.7, "binding_energy_eV": {"r²SCAN": 531.66, "RPBE": 531.66, "PBEsol": 531.83}, "shifts": [{"from": "free RuCpEt(CO)2's O bonded to C", "eV": {"r²SCAN": -2.05, "RPBE": -2.07, "PBEsol": -1.83}, "initial-state_part_in_r²SCAN_eV": 0.91, "final-state_part_in_r²SCAN_eV": -2.96}], "in_r²SCAN": {"bader_charge_without_and_with_the_hole_e": [-1.17, -0.77], "species'_gain_of_bader_electrons_with_the_hole": 0.79, "correction_for_the_hole's_images_already_included_eV": 0.0}}, {"line": "C 1s", "atom": "C3", "which_is": "C in RuCpEt(CO)2, bonded to O and Ru, and to 3 Mo of the surface", "atoms_like_it_with_itself": 1, "bond_lengths_ang": {"O": [1.29], "Ru": [1.89], "surface Mo": [2.3, 2.34, 2.52]}, "height_over_the_clean_face's_outermost_heavy_atom_ang": 0.6, "binding_energy_eV": {"r²SCAN": 285.19, "RPBE": 285.18, "PBEsol": 285.4}, "shifts": [{"from": "free RuCpEt(CO)2's C bonded to O and Ru", "eV": {"r²SCAN": -2.41, "RPBE": -2.31, "PBEsol": -2.14}, "initial-state_part_in_r²SCAN_eV": 0.97, "final-state_part_in_r²SCAN_eV": -3.38}], "in_r²SCAN": {"bader_charge_without_and_with_the_hole_e": [0.21, -0.42], "species'_gain_of_bader_electrons_with_the_hole": 1.01, "correction_for_the_hole's_images_already_included_eV": 0.0}}, {"line": "O 1s", "atom": "O4", "which_is": "O in RuCpEt(CO)2, bonded to C, and to Mo of the surface", "atoms_like_it_with_itself": 1, "bond_lengths_ang": {"C": [1.24], "surface Mo": [2.2]}, "height_over_the_clean_face's_outermost_heavy_atom_ang": 1.1, "binding_energy_eV": {"r²SCAN": 531.44, "RPBE": 531.42, "PBEsol": 531.56}, "shifts": [{"from": "free RuCpEt(CO)2's O bonded to C", "eV": {"r²SCAN": -2.24, "RPBE": -2.28, "PBEsol": -2.08}, "initial-state_part_in_r²SCAN_eV": 0.66, "final-state_part_in_r²SCAN_eV": -2.9}], "in_r²SCAN": {"bader_charge_without_and_with_the_hole_e": [-1.17, -0.77], "species'_gain_of_bader_electrons_with_the_hole": 0.8, "correction_for_the_hole's_images_already_included_eV": 0.0}}, {"line": "C 1s", "atom": "C5", "which_is": "C in RuCpEt(CO)2, bonded to O and Ru, and to 2 Mo of the surface", "atoms_like_it_with_itself": 1, "bond_lengths_ang": {"O": [1.24], "Ru": [1.91], "surface Mo": [2.26, 2.43]}, "height_over_the_clean_face's_outermost_heavy_atom_ang": 0.9, "binding_energy_eV": {"r²SCAN": 285.42, "RPBE": 285.38, "PBEsol": 285.59}, "shifts": [{"from": "free RuCpEt(CO)2's C bonded to O and Ru", "eV": {"r²SCAN": -2.16, "RPBE": -2.1, "PBEsol": -1.93}, "initial-state_part_in_r²SCAN_eV": 0.97, "final-state_part_in_r²SCAN_eV": -3.13}], "in_r²SCAN": {"bader_charge_without_and_with_the_hole_e": [0.45, -0.23], "species'_gain_of_bader_electrons_with_the_hole": 0.95, "correction_for_the_hole's_images_already_included_eV": 0.0}}, {"line": "C 1s", "atom": "C6", "which_is": "C in RuCpEt(CO)2, bonded to 2 H, C and Ru", "atoms_like_it_with_itself": 1, "bond_lengths_ang": {"H": [1.08, 1.09], "C": [1.51], "Ru": [2.18]}, "height_over_the_clean_face's_outermost_heavy_atom_ang": 2.7, "binding_energy_eV": {"r²SCAN": 283.26, "RPBE": 283.38, "PBEsol": 283.46}, "shifts": [{"from": "free RuCpEt(CO)2's C bonded to 2 H, C and Ru", "eV": {"r²SCAN": -1.08, "RPBE": -1.12, "PBEsol": -0.98}, "initial-state_part_in_r²SCAN_eV": 0.96, "final-state_part_in_r²SCAN_eV": -2.04}], "in_r²SCAN": {"bader_charge_without_and_with_the_hole_e": [-0.13, -1.05], "species'_gain_of_bader_electrons_with_the_hole": 0.71, "correction_for_the_hole's_images_already_included_eV": -0.05}}, {"line": "C 1s", "atom": "C7", "which_is": "C in RuCpEt(CO)2, bonded to H, 2 C and Ru", "atoms_like_it_with_itself": 5, "bond_lengths_ang": {"H": [1.08], "C": [1.42, 1.43], "Ru": [2.31]}, "height_over_the_clean_face's_outermost_heavy_atom_ang": 3.5, "binding_energy_eV": {"r²SCAN": 284.53, "RPBE": 284.57, "PBEsol": 284.66}, "shifts": [{"from": "free RuCpEt(CO)2's C bonded to H, 2 C and Ru", "eV": {"r²SCAN": -1.13, "RPBE": -1.18, "PBEsol": -1.05}, "initial-state_part_in_r²SCAN_eV": 0.74, "final-state_part_in_r²SCAN_eV": -1.87}], "in_r²SCAN": {"bader_charge_without_and_with_the_hole_e": [-0.04, -1.26], "species'_gain_of_bader_electrons_with_the_hole": 0.74, "range_of_the_like_atoms'_initial-state_shifts_from_this_one_eV": [-0.02, 0.29], "correction_for_the_hole's_images_already_included_eV": -0.07}}, {"line": "C 1s", "atom": "C8", "which_is": "C in RuCpEt(CO)2, bonded to 3 H and C", "atoms_like_it_with_itself": 1, "bond_lengths_ang": {"H": [1.09, 1.09, 1.1], "C": [1.51]}, "height_over_the_clean_face's_outermost_heavy_atom_ang": 3.1, "binding_energy_eV": {"r²SCAN": 284.26, "RPBE": 284.36, "PBEsol": 284.3}, "shifts": [{"from": "free RuCpEt(CO)2's C bonded to 3 H and C", "eV": {"r²SCAN": -0.77, "RPBE": -0.81, "PBEsol": -0.7}, "initial-state_part_in_r²SCAN_eV": 0.78, "final-state_part_in_r²SCAN_eV": -1.55}], "in_r²SCAN": {"bader_charge_without_and_with_the_hole_e": [-0.01, -1.1], "species'_gain_of_bader_electrons_with_the_hole": 0.6, "correction_for_the_hole's_images_already_included_eV": -0.13}}, {"line": "Mo 3d5/2", "atom": "Mo9", "which_is": "surface Mo bonded to O and 10 Mo, and to 2 C of the species", "atoms_like_it_with_itself": 1, "bond_lengths_ang": {"O": [2.13], "Mo": "2.58 to 3.42", "species C": [2.26, 2.3]}, "height_over_the_clean_face's_outermost_heavy_atom_ang": -0.9, "binding_energy_eV": {"r²SCAN": 228.29, "RPBE": 228.24, "PBEsol": 228.24}, "shifts": [{"from": "the substrate's own line", "eV": {"r²SCAN": 0.39, "RPBE": 0.35, "PBEsol": 0.35}, "initial-state_part_in_r²SCAN_eV": 0.55, "final-state_part_in_r²SCAN_eV": -0.16}], "in_r²SCAN": {"bader_charge_without_and_with_the_hole_e": [0.78, 0.31], "correction_for_the_hole's_images_already_included_eV": 0.0}}, {"line": "Mo 3d5/2", "atom": "Mo10", "which_is": "surface Mo bonded to O and 10 Mo, and to O and C of the species", "atoms_like_it_with_itself": 2, "bond_lengths_ang": {"O": [2.07], "Mo": "2.61 to 3.27", "species O": [2.18], "species C": [2.34]}, "height_over_the_clean_face's_outermost_heavy_atom_ang": -1.2, "binding_energy_eV": {"r²SCAN": 228.18, "RPBE": 228.14, "PBEsol": 228.14}, "shifts": [{"from": "the substrate's own line", "eV": {"r²SCAN": 0.29, "RPBE": 0.24, "PBEsol": 0.24}, "initial-state_part_in_r²SCAN_eV": 0.38, "final-state_part_in_r²SCAN_eV": -0.09}], "in_r²SCAN": {"bader_charge_without_and_with_the_hole_e": [0.59, 0.13], "range_of_the_like_atoms'_initial-state_shifts_from_this_one_eV": [0.0, 0.09], "correction_for_the_hole's_images_already_included_eV": 0.0}}, {"line": "Mo 3d5/2", "atom": "Mo11", "which_is": "surface Mo bonded to 2 O and 10 Mo, and to C of the species", "atoms_like_it_with_itself": 1, "bond_lengths_ang": {"O": [2.06, 2.06], "Mo": "2.58 to 3.27", "species C": [2.52]}, "height_over_the_clean_face's_outermost_heavy_atom_ang": -1.1, "binding_energy_eV": {"r²SCAN": 228.29, "RPBE": 228.25, "PBEsol": 228.25}, "shifts": [{"from": "the substrate's own line", "eV": {"r²SCAN": 0.4, "RPBE": 0.35, "PBEsol": 0.35}, "initial-state_part_in_r²SCAN_eV": 0.47, "final-state_part_in_r²SCAN_eV": -0.07}], "in_r²SCAN": {"bader_charge_without_and_with_the_hole_e": [0.68, 0.22], "correction_for_the_hole's_images_already_included_eV": 0.0}}, {"line": "Mo 3d5/2", "atom": "Mo12", "which_is": "surface Mo bonded to 2 O and 10 Mo, and to O of the species", "atoms_like_it_with_itself": 1, "bond_lengths_ang": {"O": [2.04, 2.1], "Mo": "2.61 to 3.19", "species O": [2.33]}, "height_over_the_clean_face's_outermost_heavy_atom_ang": -1.1, "binding_energy_eV": {"r²SCAN": 228.34, "RPBE": 228.3, "PBEsol": 228.31}, "shifts": [{"from": "the substrate's own line", "eV": {"r²SCAN": 0.45, "RPBE": 0.41, "PBEsol": 0.41}, "initial-state_part_in_r²SCAN_eV": 0.54, "final-state_part_in_r²SCAN_eV": -0.09}], "in_r²SCAN": {"bader_charge_without_and_with_the_hole_e": [0.75, 0.29], "correction_for_the_hole's_images_already_included_eV": 0.0}}], "agreement_of_the_functionals": {"shifts_whose_sign_they_agree_on": 12, "shifts_whose_sign_they_disagree_on": 0, "their_mean_span": "0.14 eV, or 11% of the shifts' mean size"}, "clean_face's_top_atoms'_binding_energies_in_r²SCAN_eV": ["O bonded to 3 Mo, 0.0 Å deep: 530.12", "Mo bonded to 2 O and 10 Mo, 1.1 Å deep: 228.29", "Mo bonded to O and 10 Mo, 1.2 Å deep: 228.05", "Mo bonded to 14 Mo, 3.4 Å deep: 228.01"], "structure": {"about": "In Å, with z along the outward normal. The atoms with lines are numbered, and the rest of the species and the slab's nearest atoms follow.", "cell_ang": [[10.891, 0.0, 0.0], [-3.63, 10.268, 0.0], [0.0, 0.0, 23.0]], "atoms": ["Ru1 0.00 0.00 0.00", "O2 -0.85 2.56 -1.15", "C3 -0.26 1.42 -1.22", "O4 1.43 -2.41 -0.79", "C5 1.06 -1.24 -0.98", "C6 1.63 1.19 0.82", "C7 -1.49 0.46 1.70", "C8 2.79 0.35 1.30", "Mo9 1.03 0.22 -2.70", "Mo10 0.23 2.84 -3.02", "Mo11 -1.54 0.09 -2.93", "Mo12 -2.37 2.72 -2.91", "C -1.32 -1.68 0.87", "C -2.09 -0.48 0.83", "C -0.35 -0.16 2.28", "C -0.26 -1.49 1.79", "H -1.51 -2.57 0.29", "H -2.95 -0.30 0.21", "H -1.82 1.48 1.88", "H 0.33 0.29 2.98", "H 0.52 -2.20 2.02", "H 3.56 1.00 1.72", "H 3.24 -0.20 0.47", "H 2.51 -0.37 2.07", "H 1.93 1.87 0.03", "H 1.18 1.79 1.62", "O -3.82 3.64 -1.81", "O -3.01 1.03 -1.84", "O -2.10 -1.59 -1.87", "O 1.71 3.66 -1.82", "O 2.72 1.13 -1.80", "Mo 2.04 -2.37 -2.90", "O 3.62 -1.45 -1.82", "O -1.10 -4.09 -1.84", "Mo 1.24 4.04 -5.19", "Mo -0.58 1.45 -5.18", "Mo -3.29 5.25 -2.96", "Mo -2.40 -1.12 -5.20", "Mo -0.67 5.39 -3.02", "Mo -0.62 -2.47 -2.99", "Mo -3.31 1.45 -5.18", "Mo -1.51 4.02 -5.21", "Mo -4.35 0.24 -3.07", "Mo 3.06 2.70 -2.99", "Mo -5.21 2.82 -3.03", "Mo 0.33 -1.10 -5.16", "Mo 3.96 0.14 -3.01", "Mo 2.13 1.48 -5.15", "Mo 2.16 5.26 -2.98", "Mo -3.46 -2.35 -3.08"]}, "run_times": ["the ground state of a slab in VASP, in PBEsol and then RPBE and then r²SCAN (94 atoms): 4,173 s on 16 vCPUs (AMD EPYC).", "a core hole of a slab in VASP, in PBEsol and then RPBE and then r²SCAN, 12 runs (94 atoms): 2,892 to 5,031 s each on 16 vCPUs (AMD EPYC, Intel Xeon)."]}